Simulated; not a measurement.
{"formula": "SiC", "space_group": "F-43m", "property": "phonon spectrum", "method": {"name": "harmonic phonons by finite displacements in r²SCAN", "program": "The DFT code for the forces and phonopy 4.13 for the interpolation, with our own scripts for the force constants and sums", "known_error": "In our tests of r²SCAN on insulators without moments, the highest optical frequency at Γ, without any longitudinal shift, was typically 1.3% from the measured one (91 crystals) and the entropy at 298 K 1.2% (62), with nine in ten within about 6 and 4%, but one soft polar mode was 30% too low."}, "notes": ["The force constants are from frozen waves at 29 distinct wavevectors, on a superlattice that is at least 24 Å across.", "The LO–TO splitting is from Born charges and ε∞ found by perturbation theory with r²SCAN.", "The optical frequencies at Γ are without the shift of the longitudinal modes.", "The sums over the modes are given whether or not the crystal survives to each temperature, and leave out anharmonicity and thermal expansion.", "An instability between the calculated wavevectors could be missed, as could a weak one to a uniform strain.", "The Debye temperature is that of a Debye spectrum with the same mean frequency, and can lie far from the usual one, which rests on the sound waves.", "The dispersion's lines are in the reciprocal axes of the conventional cell, and run from Γ up to the wave that doubles the primitive cell. At ζ = 0 the longitudinal modes have their shift for that direction.", "The remaining notes are on the crystal's structure and ground state.", "The gap in r²SCAN is typically 20 to 30% too narrow, by our tests."], "caution": "The crystal's structure or ground state is in some doubt; see the notes after the results.", "values": {"has_imaginary_modes": false, "highest_frequency_cm-1": 979, "optical_frequencies_at_gamma_cm-1": [799, 799, 799], "highest_longitudinal_frequency_at_gamma_cm-1": 979, "frequencies_at_zone_boundary_cm-1": {"L": [272, 272, 622, 770, 770, 844], "X": [378, 378, 644, 764, 764, 834]}, "dispersion_cm-1": {"(ζ, 0, 0)": {"ζ = 0": [0, 0, 0, 799, 799, 979], "ζ = 1/4": [163, 163, 214, 793, 793, 968], "ζ = 1/2": [283, 283, 408, 781, 781, 934], "ζ = 3/4": [354, 354, 566, 770, 770, 877], "ζ = 1": [378, 378, 644, 764, 764, 834]}, "(ζ, ζ, 0)": {"ζ = 0": [0, 0, 0, 799, 799, 979], "ζ = 1/4": [171, 231, 314, 785, 793, 949], "ζ = 1/2": [299, 408, 494, 762, 788, 884], "ζ = 3/4": [363, 461, 576, 760, 761, 857], "ζ = 1": [378, 378, 644, 764, 764, 834]}, "(ζ, ζ, ζ)": {"ζ = 0": [0, 0, 0, 799, 799, 979], "ζ = 1/8": [117, 117, 217, 794, 794, 967], "ζ = 1/4": [204, 204, 411, 783, 783, 930], "ζ = 3/8": [255, 255, 558, 774, 774, 878], "ζ = 1/2": [272, 272, 622, 770, 770, 844]}}, "density_of_states": {"bin_width_cm-1": 50, "percent_of_modes": [0, 0, 1, 1, 2, 6, 8, 10, 6, 4, 5, 6, 1, 0, 0, 33, 1, 12, 3, 1]}, "mean_frequency_cm-1": 603, "mean_frequency_by_element_cm-1": {"Si": 470, "C": 735}, "debye_temperature_of_the_mean_frequency_K": 1156, "widest_gap_cm-1": 101, "branch_groups": [{"branches": 3, "range_cm-1": [0, 644], "kinetic_energy_percent": {"Si": 84, "C": 16}}, {"branches": 2, "range_cm-1": [745, 799], "kinetic_energy_percent": {"C": 82, "Si": 18}}, {"branches": 1, "range_cm-1": [834, 979], "kinetic_energy_percent": {"C": 87, "Si": 13}}], "zero_point_energy_meV_per_atom": 112.1, "vibrational_free_energy_meV_per_atom": {"50 K": 112, "100 K": 112, "200 K": 110, "298 K": 104, "600 K": 58, "1000 K": -50}, "vibrational_entropy_J_per_K_mol_atoms": {"50 K": 0.1, "100 K": 0.7, "200 K": 3.9, "298 K": 8.1, "600 K": 20.2, "1000 K": 31.6}, "isochoric_heat_capacity_J_per_K_mol_atoms": {"50 K": 0.2, "100 K": 2.1, "200 K": 8.0, "298 K": 13.2, "600 K": 20.7, "1000 K": 23.3}, "isochoric_specific_heat_at_298_K_J_per_g_K": 0.66, "mean_on_site_force_constant_N_per_m": {"Si": 421, "C": 406}, "rms_displacement_along_one_axis_at_298_K_Å": {"Si": 0.049, "C": 0.054}, "rms_displacement_along_one_axis_at_0_K_Å": {"Si": 0.039, "C": 0.047}}, "measured": ["The measured heat capacity is 13.45 J/(K·mol of atoms), at 298.15 K, from a thermochemical table (quoted by the CRC Handbook of Chemistry and Physics, 2000).", "The measured standard entropy is 8.3 J/(K·mol of atoms), at 298.15 K, from a thermochemical table (quoted by the CRC Handbook of Chemistry and Physics, 2000).", "The measured highest Raman-active phonon that isn't an LO mode is 795 cm⁻¹, by Raman spectroscopy, on a single crystal (Cheng et al., Nature Communications, 2022).", "A measured heat capacity is at constant pressure, and so tends to lie above one at constant volume. It also includes any share of the spins and of the conduction electrons.", "A measured entropy includes any share of the spins and of the conduction electrons, and what expansion adds, which a value at a fixed volume leaves out.", "A measured frequency includes anharmonicity, which a harmonic one leaves out, and a mode that the measurement doesn't see can lie higher.", "Measured: Debye temperature 1200 K (3C, quoted as acoustic-phonon Debye temperature, approximate).", "Measured: Debye temperature 1200 K (3C).", "Measured: Debye temperature 1200 K (3C, 300 K).", "Measured: heat capacity 13.8 J/(K·mol of atoms) (β, 298 K, whisker).", "Measured: heat capacity 27 J/(mol K) (3C, 298 K).", "Measured: heat capacity 26.8 J/(mol K) (β, 298.15 K).", "Measured: highest zone-centre phonon 797.5 cm⁻¹ (3C (zinc blende), 292 K, FTIR reflectance).", "Measured: standard entropy 17 J/(mol K) (298.15 K, evaluated compilation).", "Measured: standard entropy 16.61 J/(mol K) (cubic, beta, 298.15 K).", "Measured: standard entropy 16.6 J/(mol K) (cubic, 298 K).", "Measured: zone-centre LO phonon 970 cm⁻¹ (β).", "Measured: zone-centre LO phonon 972 cm⁻¹ (cubic)."], "structure": {"cell": {"a": 4.356}, "sites": [["Si", "4a", 0, 0, 0], ["C", "4c", 0.25, 0.25, 0.25]], "relaxed_in": "r²SCAN", "starting_structure": "a measured one from the Crystallography Open Database"}, "ground_state": {"method": "r²SCAN", "program": "dft", "energy_above_hull_meV_per_atom": 0, "magnetic_order": "none"}, "notes_on_the_results": {"notes": ["The zone's boundary is listed only where a wave doubles the cell. The softest mode there has 75% of its kinetic energy on Si and 25% on C, and moves the atoms mostly across the wavevector. Si moves furthest.", "The remaining notes are on the crystal's structure and ground state.", "One structure of this formula that might lie lower, SiC (space group R3m, with 98 atoms in its primitive cell), went uncalculated, so the energy above the hull may be too low."]}, "run_times": {"this_property": ["r²SCAN single point, 6 runs: from 2 s (2 atoms, 2,048 k-points) to 13 s (4 atoms, 1,024 k-points) on 4 vCPUs, summing to 52 s.", "r²SCAN single point, 79 runs: from 4 s (8 atoms, 512 k-points) to 23 s (16 atoms, 256 k-points) on 16 vCPUs, summing to 15 min.", "r²SCAN DFPT permittivity and Born charges with their ground state (2 atoms, 432 k-points, 576-point k-mesh for the field's response in a reduced basis): 7 s on 4 vCPUs (Intel Xeon).", "phonopy, phonon spectrum and thermal properties from given force constants (2 atoms): 10 s on 4 vCPUs (AMD EPYC).", "phonopy, phonon density of states from given force constants (2 atoms): 10 s on 4 vCPUs (AMD EPYC).", "phonopy, phonon dispersion from given force constants (2 atoms): 9 s on 4 vCPUs (AMD EPYC).", "Together these used 4.0 vCPU-hours."]}}